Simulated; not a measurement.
{"formula": "K2USnTe4", "space_group": "P2/m", "property": "Bader charges", "method": {"name": "r²SCAN+rVV10, with Bader's analysis of the density", "program": "our DFT code", "known_error": "In our tests on over 100 crystals, our DFT code's and VASP's mean charges of an element differed by 0.01 e in the median, and by about 0.3 e at most, in perchlorates, where our DFT code's match a calculation with all the electrons."}, "notes": ["Sites are numbered by element in the order of the structure's list, and are given only where an element's atoms differ by 0.05 e or more.", "A Bader charge is not an oxidation state: in a salt it's usually smaller, and in an alloy it also counts how the atoms share the space.", "Our own script averages the atoms' charges, and gives any maximum of the density on a bond between two like atoms of a non-metal or metalloid to those atoms.", "The values leave out spin–orbit coupling.", "The remaining notes are on the crystal's structure and ground state.", "A partly filled 5f shell has several states in r²SCAN, and a calculation can end in one that is up to 0.1 eV per atom above the lowest, with another gap and another ranking of the magnetic orders.", "The ground state's moments on uranium are the spins alone, without the orbital moments that spin–orbit coupling brings. The real moments on uranium, and their order, may be quite different, or they may vanish.", "With moments on an open 5f shell, the gap in r²SCAN+rVV10 was typically one to two thirds of HSE06's in our tests, both without spin–orbit coupling, which may narrow them.", "With spin–orbit coupling a gap in r²SCAN+rVV10 is usually too narrow, so it needn't be nearer the real one than the gap without.", "r²SCAN+rVV10 can choose the wrong magnetic order, or give one to a crystal that really has none."], "values": {"mean_charges_e": {"K": 0.79, "U": 1.78, "Sn": 0.77, "Te": -1.04}, "charges_of_unlike_sites_e": {"Te1": -1.08, "Te2": -0.99}, "mean_basin_volumes_Å3": {"K": 22.6, "U": 23.4, "Sn": 25.9, "Te": 48.7}}, "structure": {"cell": {"a": 7.977, "b": 4.559, "c": 8.359, "beta": 107.72}, "sites": [["K", "1a", 0, 0, 0], ["K", "1e", 0.5, 0.5, 0], ["U", "1f", 0, 0.5, 0.5], ["Sn", "1g", 0.5, 0, 0.5], ["Te", "2m", 0.2304, 0, 0.7107], ["Te", "2n", 0.2497, 0.5, 0.2899]], "relaxed_in": "r²SCAN+rVV10", "starting_structure": "a calculated one from the Alexandria database"}, "ground_state": {"method": "r²SCAN+rVV10", "program": "our DFT code", "energy_above_hull_meV_per_atom": 1, "magnetic_order": "antiferromagnetic"}, "run_times": {"this_property": ["Our DFT code, r²SCAN+rVV10 single point with Bader charges (16 atoms, 64 k-points, spin-polarised): 4.6 min on 16 vCPUs (Intel Xeon)."]}}